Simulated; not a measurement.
{"formula": "BiAlO3", "space_group": "P2_1/c", "property": "relaxed structure and formation energy", "method": {"name": "r²SCAN", "program": "dft", "known_error": "On oxides and halides in our tests, it missed measured formation enthalpies by 0.07 eV per atom and volumes by 1% on average. Its competing phases and elements may have used any of our builds. Put on one zero, their energies agreed within 0.13 meV per atom in nine of ten, but about one magnetic run in fifty ended in another state."}, "notes": ["A learned potential took the relaxation's first steps, and DFT finished it. No distortion of lower symmetry was looked for, except any that an order of spins or orbitals brings, so the crystal may be unstable against one.", "The values with spin–orbit coupling rest on a further run, with no atom moved. All the others leave it out. In our tests on four compounds of Pb, formation energies lay 0.12 eV per atom below measured enthalpies on average without the coupling, and 0.03 below with it.", "The hull is built from a list of measured and predicted phases of these elements, in the same method. Most of those were relaxed by a learned potential and then loosely by DFT, which in a few left the potential's cell as it was.", "Without spin–orbit coupling, which lowers free atoms of Tl, Pb, Bi and Po, the cohesive energy is too high.", "A label such as O1 counts that element's sites, in the structure's order.", "The formation energy is relative to rhombohedral Bi, fcc Al and O₂ molecules.", "The relaxed crystal is itself among the listed phases, one from the Materials Project.", "With spin–orbit coupling a gap in r²SCAN is usually too narrow, so it needn't be nearer the real one than the gap without."], "structure": {"cell": {"a": 7.154, "b": 5.027, "c": 8.712, "beta": 117.71}, "sites": [["Bi", "4e", 0.2103, 0.2235, 0.1193], ["Al", "4e", 0.4057, 0.7399, 0.4871], ["O", "4e", 0.1531, 0.6453, 0.472], ["O", "4e", 0.3348, 0.0708, 0.382], ["O", "4e", 0.4769, 0.5474, 0.3478]], "relaxed_in": "r²SCAN", "before_relaxation": {"source": "a calculated one from the Alexandria database", "space_group": "P2_1/c", "cell": {"a": 7.173, "b": 5.088, "c": 8.994, "beta": 117.81}, "sites": [["Bi", "4e", 0.2151, 0.2182, 0.123], ["Al", "4e", 0.406, 0.7411, 0.4877], ["O", "4e", 0.155, 0.6576, 0.4814], ["O", "4e", 0.3351, 0.07, 0.3827], ["O", "4e", 0.4717, 0.5447, 0.3496]]}}, "values": {"formation_energy_eV_per_atom": -2.214, "energy_above_hull_meV_per_atom": 103, "cohesive_energy_eV_per_atom": 5.09, "band_gap_eV": 3.41, "gap_is_direct": false, "least_direct_gap_eV": 3.67, "density_g_per_cm3": 6.8, "volume_Å3_per_atom": 13.87, "magnetic_order": "none", "formation_energy_with_spin_orbit_eV_per_atom": -2.122, "band_gap_with_spin_orbit_eV": 3.17, "least_direct_gap_with_spin_orbit_eV": 3.42, "dimensions_of_bonding": 3, "is_polar": false, "nearest_neighbours_Å": {"Al–O": 1.8, "Bi–O": 2.17}, "neighbours": {"Bi": "6 O at 2.17 to 2.80 Å", "Al": "5 O at 1.80 to 1.93 Å", "O1": "1 Al at 1.81 Å and 2 Bi at 2.18 and 2.37 Å", "O2": "2 Al at 1.85 and 1.92 Å (101° apart) and 2 Bi at 2.17 and 2.80 Å", "O3": "2 Al at 1.80 and 1.93 Å (94° apart) and 2 Bi at 2.30 and 2.59 Å"}, "shortest_distances_of_other_pairs_Å": {"Al–Al": 2.72, "Bi–Al": 3.19, "Bi–Bi": 3.55}, "lowest_mixture_of_other_formulas": [{"formula": "Bi2Al4O9", "space_group": "Pbam", "share_of_atoms": 0.75, "formation_energy_eV_per_atom": -2.661, "structure_is_from": "the Materials Project"}, {"formula": "Bi2O3", "space_group": "P2_1/c", "share_of_atoms": 0.25, "formation_energy_eV_per_atom": -1.284, "structure_is_from": "the Materials Project"}], "energy_above_that_mixture_meV_per_atom": 103}, "measured": ["Measured on BiAlO3 (perovskite, R3c): density 8.201 g/cm³ (from unit-cell volume)."], "notes_on_the_results": {"notes": ["Through its 6 O, Bi shares edges with 1 Bi and 3 Al, and corners with 4 Bi (Bi–O–Bi 122 to 132°) and 4 Al. Through its 5 O, Al shares edges with 3 Bi and 2 Al, and corners with 4 Bi.", "Another structure of this formula, one built by analogy with a form of BiGaO₃, in space group Pcca, lies 57 meV per atom below the crystal. That structure has a formation energy of −2.271 eV per atom and 13.3 Å³ per atom, and is listed with 20 atoms in its primitive cell. On its own mesh of k-points, that structure's gap is 2.8 eV in r²SCAN.", "Another structure of this formula, a measured one (COD 4002369) in space group R3c, lies 50 meV per atom below the crystal.", "No moments survive from a start with parallel spins.", "The band gap is indirect, from a point near k = (0.3, 0.28, −0.37) to the zone-boundary point k = (0.5, 0, 0). The least direct gap lies at the zone-boundary point k = (0.5, 0, 0). Here k is in the reciprocal axes of the conventional cell.", "Without spin–orbit coupling, a wide gap in r²SCAN of an oxide of Bi is typically within about 10% of the measured edge of absorption."]}, "run_times": {"relaxation_and_ground_state": ["The learned potential PET-MAD, first guess at the structure, which DFT may not use (20 atoms): 16 s on 4 vCPUs (AMD EPYC).", "r²SCAN single point, 2 runs (20 atoms): 17 s (24 k-points) and 46 s (36 k-points, spin-polarised) on 4 vCPUs (Intel Xeon).", "r²SCAN single point (20 atoms, 144 k-points): 9 s on 16 vCPUs (Intel Xeon).", "r²SCAN relaxation (20 atoms, 36 k-points, 8 steps): 10 s on 16 vCPUs (AMD EPYC).", "r²SCAN single point with band energies, 2 runs (20 atoms, 36 k-points): 5 s (bands at 32 k-points) and 8 s (bands at 97 k-points) on 16 vCPUs (AMD EPYC).", "r²SCAN single point with band energies (20 atoms, 36 k-points, bands at 15 k-points): 14 s on 4 vCPUs (Intel Xeon).", "r²SCAN+SOC single point with band energies, 2 runs (20 atoms, 24 k-points): 9 s (bands at 15 k-points) and 10 s (with a search for the band edges over many further k-points) on 16 vCPUs (AMD EPYC).", "Together these used 20 vCPU-minutes."]}}